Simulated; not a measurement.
{"formula": "PdAu2F8", "space_group": "P2_1/c", "property": "vacancy", "of": {"defect": "Au vacancy", "charge": 0}, "method": {"name": "r²SCAN supercell, relaxed in a fixed cell", "program": "dft", "known_error": "In 25 pure metals the vacancy's energy was 0.3 eV from the measured one on average and up to 1.1 eV off, and five vacancies other than O's in compounds with a gap were 0.2 to 1.1 eV too low; no alloy or metallic compound was checked, and of magnetic compounds only two oxides, whose O vacancies were 0.3 and 0.9 eV too high."}, "notes": ["Only the neutral defect was calculated, though in a crystal with a gap a charged one may cost less.", "The values leave out spin–orbit coupling.", "The remaining notes are on the crystal's structure and ground state.", "r²SCAN can choose the wrong magnetic order, or give one to a crystal that really has none."], "caution": "The crystal's structure or ground state is in some doubt; see the notes after the results.", "structure": {"cell": {"a": 5.193, "b": 10.935, "c": 7.656, "beta": 133.37}, "sites": [["Pd", "2a", 0, 0, 0], ["Au", "4e", 0.2522, 0.186, 0.5172], ["F", "4e", 0.0662, 0.6027, 0.2943], ["F", "4e", 0.0681, 0.1553, 0.857], ["F", "4e", 0.4424, 0.0284, 0.6785], ["F", "4e", 0.455, 0.7293, 0.182]], "relaxed_in": "r²SCAN", "starting_structure": "a measured one from the Crystallography Open Database"}, "values": {"formation_energy_with_its_atom_put_in_its_element_eV": null, "element_as": null, "change_of_net_moment_muB": null}, "ground_state": {"method": "r²SCAN", "program": "dft", "energy_above_hull_meV_per_atom": 0, "magnetic_order": "antiferromagnetic"}, "notes_on_the_results": {"notes": ["Its energy isn't settled. With the atom put back, the supercell doesn't return to the crystal's state, but stays 0.50 eV above it. In a supercell of 88 atoms that repeats every 11.1 Å, the calculation gave 3.33 eV for the vacancy, against fcc Au (space group Fm-3m). Relaxed again without the vacancy, the supercell stays 0.50 eV above the undistorted crystal, so the vacancy is set against the undistorted one, with only 0.05 eV taken off for that. The cell's net moment changed by 1.00 μB. A lone vacancy's energy in this crystal may be very different, so nothing here counts as a value. A learned potential (PET-OMat) gave DFT its first guess. Eight further starting structures for DFT had a new bond between two of the vacancy's anions, or one anion moved into the empty site. Those gave no clearly lower form.", "The remaining notes are on the crystal's structure and ground state.", "Without a U, the gap in r²SCAN of a compound with moments on an open d shell can be several times too narrow."]}, "run_times": {"this_property": ["The learned potential PET-OMat, relaxations of a supercell with a vacancy (87 atoms, 1 defect position): 1.9 min on 16 vCPUs (AMD EPYC).", "r²SCAN relaxation in a fixed cell, 12 runs (5 k-points, spin-polarised): from 94 s (87 atoms, 6 steps) to 4.5 min (87 atoms, 20 steps) on 16 vCPUs, summing to 37 min.", "r²SCAN single point, 9 runs (spin-polarised): from 23 s (22 atoms, 80 k-points) to 6.4 min (88 atoms, 20 k-points) on 16 vCPUs, summing to 16 min.", "r²SCAN single point (22 atoms, 20 k-points, spin-polarised): 22 s on 4 vCPUs (AMD EPYC).", "Together these used 15 vCPU-hours.", "Its runs, timed or not, include those on the perfect crystal, but not any shared ones behind its element's energy."]}}